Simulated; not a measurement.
{"series": "adsorption of a growth species, as the crystal changes (reaction: InCH₃(g) → InCH₃*; face: (001)-2×2; cover: H)", "what_changes": "the crystal", "about": "These values are gathered from the members' own records, and the series may have further members that aren't given here. A pair of members is compared in the methods that have both. The methods disagree on it if two put it in opposite orders, each by more than any stated margin, and it's otherwise too close to tell if one is within that margin. Signs are counted likewise. A percentage is null where the mean size is within the margin. Agreement between methods doesn't show that they're right.", "quantities": [{"quantity": "the adsorption energy, in eV", "methods_and_checks": ["Plane-wave PAW DFT on slabs in VASP 6.6.1, with no zero-point terms. A learned potential proposed the structures, r²SCAN+rVV10 converged them, and any other method is a single point on those. This sort of step hasn't been checked against measurements. Where 17 of our saddles' energies from the gas were set against experiments, mostly for small molecules on silicon and metals, r²SCAN+rVV10 was off by 0.38 eV on average (70% of their mean size), and too low in 16. On the same structures the error was 0.30 eV (55%) in rev-vdW-DF2, 0.28 eV (51%) in RPBE. These checks, and any counts of repeated searches, are from calculations in our DFT code, another code. On our DFT code's structures for 81 cases, VASP's barriers and energies differed from that code's by a mean 0.016 eV in r²SCAN+rVV10 (1.4% of their mean size), by 0.009 eV or less in HSE06-D3(BJ) and RPBE (under 1%), and by 0.031 eV in rev-vdW-DF2 (3%). In the 38 quickest of 64 cases that were repeated whole, r²SCAN+rVV10's values differed by a median 0.013 eV (1%). But three of those searches ended with another path or site, and had values up to fourfold, or 1.5 eV, apart. RPBE has no dispersion term, so can put a state that dispersion binds, as it does a large adsorbed molecule, far too high. The methods' agreement is therefore also counted without it."], "members": [{"member": "GaP", "note": "Its own record lists a doubt. It opens a bond of the surface's as it binds.", "r²SCAN+rVV10": -2.06, "HSE06-D3(BJ)": -2.14, "rev-vdW-DF2": -1.72, "RPBE": -1.2}, {"member": "InP", "note": "Its own record lists a doubt. It opens a bond of the surface's as it binds.", "r²SCAN+rVV10": -2.19, "HSE06-D3(BJ)": -2.26, "rev-vdW-DF2": -1.82, "RPBE": -1.37}], "agreement": {"margin": 0.03, "all methods but RPBE": {"on_each_member's_sign": {"agree": 2, "disagree": 0}, "on_each_pair's_order": {"agree": 1, "disagree": 0}}, "all methods": {"on_each_member's_sign": {"agree": 2, "disagree": 0}, "on_each_pair's_order": {"agree": 1, "disagree": 0}}, "HSE06-D3(BJ) against r²SCAN+rVV10": {"on_each_member's_sign": {"agree": 2, "disagree": 0}, "on_each_pair's_order": {"agree": 1, "disagree": 0}, "mean_difference": -0.075, "mean_absolute_difference_as_percent_of_the_mean_size": 3.5, "mean_absolute_difference_in_changes_between_members_as_percent_of_their_mean_size": 7.7}, "rev-vdW-DF2 against r²SCAN+rVV10": {"on_each_member's_sign": {"agree": 2, "disagree": 0}, "on_each_pair's_order": {"agree": 1, "disagree": 0}, "mean_difference": 0.355, "mean_absolute_difference_as_percent_of_the_mean_size": 16.7, "mean_absolute_difference_in_changes_between_members_as_percent_of_their_mean_size": 23.1}, "RPBE against r²SCAN+rVV10": {"on_each_member's_sign": {"agree": 2, "disagree": 0}, "on_each_pair's_order": {"agree": 1, "disagree": 0}, "mean_difference": 0.84, "mean_absolute_difference_as_percent_of_the_mean_size": 39.5, "mean_absolute_difference_in_changes_between_members_as_percent_of_their_mean_size": 30.8}}}]}